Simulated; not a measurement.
{"step": "RhCl(PF3)2* → RhCl(PF3)* + PF3*", "covered_by": "B*, 37 in the cell, or 23.5 a nm²", "face": "Rh(111)", "about": "Part of a network of reactions for the thermal atomic layer deposition of Rh on itself. The slab was cut from the crystal at rev-vdW-DF2's lattice (a = 3.811 Å), and is 6.6 Å thick, with its lowest 50% of atoms held. In rev-vdW-DF2's tests of this slab with Cl, CO and an adatom, a finer k-mesh than the energies' moved an energy of adsorption by up to 0.01 eV (0.6%), a wider cell (where the site was the same) by 0.04 eV (2.1%), and more held layers by 0.06 eV (3.0%), where the percentages are of those energies' mean size. The clean slab has no moment in rev-vdW-DF2, but r²SCAN+rVV10 has a magnetic state that is 3 meV an atom lower, which isn't used.", "method": "Plane-wave PAW DFT in our DFT code. rev-vdW-DF2 made the structures and vibrations, from starts that learned potentials proposed, and r²SCAN+rVV10, optB88-vdW and RPBE are single points on those structures. optB88-vdW is close kin to rev-vdW-DF2, so their agreement shows little. RPBE has no dispersion, so it binds large fragments too weakly, to the slab and to each other. A star marks what is adsorbed. Energies are electronic, with no zero-point energy unless they say so. PET-MAD ran with D3 dispersion. The slab is Rh100, with its lowest 50 atoms held, in a cell of 1.57 nm² by 27.5 Å, with a dipole correction. Its k-mesh is 2×2 shifted for structures and 3×3 for energies, which are extrapolated from a Gaussian smearing of 0.2 eV. Each energy had a search for lower electronic states. rev-vdW-DF2's also tested for a magnet, and the other methods have spin only where it found one. In a bond or a structure the slab's atoms are marked (s) and the layer's (l), and z is from the slab's highest atom under the layer alone. Atoms count as bonded within 1.22 times the sum of their covalent radii plus 0.1 Å, and hollows of different stacking aren't told apart. Wavenumbers are with the slab held still, so by the reduced mass the stretch of a bond to one of its atoms is too low, by up to about half where that atom is much the lighter. The layer is held still too, so the stretch of a heavy atom's bond to one of its light atoms can be several times too low. The layer serves as the surface. Its atoms stay near their places in the lowest arrangement found in which all touch the slab, and none of the slab's moves by over about 1.8 Å. Each energy is taken against that layer alone. Whatever the equation names is added to the whole layer. Whether such a layer would form, or last at a process's temperature, isn't tested here. Each reactant and product is at its lowest found, in a cell of its own with the whole layer.", "the_layer_alone_in_rev-vdW-DF2": {"copies_by_their_bonds": {"B to 3 Rh": 19, "B to 2 Rh": 11, "B to 1 Rh": 7}, "contacts_of_bonding_length_between_copies": {"B–B": 61}}, "search": "The learned potential PET-MAD began 18 scans and 40 guesses with the bonds half made, and refined the lowest. Another search began from a low pose of RhCl(PF3)2* that DFT had relaxed, and DFT also tried pulling that apart. DFT tried only the lowest few paths, and a lower one may exist. Moves between sites are taken to be faster than the step.", "known_errors": ["Against 15 barriers of small molecules on Ru, Rh, Ir and NiAl, derived from measurements (three are those of functionals that match molecular beams, one of them RPBE), the mean absolute error was 0.41 eV (46% of the mean size) in rev-vdW-DF2, 0.50 (55%) in r²SCAN+rVV10, 0.35 (39%) in optB88-vdW and 0.16 (18%) in RPBE. On average rev-vdW-DF2 put the 7 from the gas 0.56 eV (77%) too low, the 5 splittings on the surface 0.29 eV (31%) too low and the 3 recombinations 0.28 eV (22%) too high. In rev-vdW-DF2, 29 differences between them of over 0.2 eV (0.87 on average) were 58% off, and 86% had the right sign. So rev-vdW-DF2 missed our pass mark (0.2 eV and 25%, with differences under 50% off and 85% right in sign). RPBE met it. Trends between faces are barely tested. No measured case had a halogen, a precursor or a large ligand, or was on Mo or a silicide.", "In all 26 whole reactions that were checked against tabulated enthalpies (of metal halides, carbonyls and RuO₄), all four methods put the way from the gaseous precursor to the film too far uphill, by a mean 1.6 to 1.9 eV a molecule (47% to 57% of the mean size). Their spread doesn't show this error, and how it's shared among the steps is unknown.", "That check is of clean faces. Among spectators only two values were checked, water's binding among O on Ru and CO's barrier to burning among O on Rh (with 0.44 of a layer, against the measured 0.5), and the mean absolute error was 0.18 eV (20% of the mean size) in rev-vdW-DF2, 0.33 (37%) in r²SCAN+rVV10, 0.18 (21%) in optB88-vdW and 0.27 (30%) in RPBE. These are too few for a pass.", "A lower arrangement may exist. A fragment that is no step's reactant has seldom had such a start.", "Of 161 random states and tops on covered faces, a search twice as long from another seed found one lower by over 0.1 eV for 29 (18%), by 1.12 eV at most, and only a higher one for 25. It found one for 1 of the 2 that had none.", "In 14 random cases with no spin in the narrower cells, VASP's r²SCAN+rVV10 gave the saddles' heights over their two ends within 0.008 eV of this program's on average (1.0% of their mean size), and 0.04 eV at worst."], "outcome": "The top is a saddle that was converged on DFT's forces, with a negative curvature along its mode. DFT relaxations from its two sides gave the structures before and after it. Those could stop at 0.05 eV/Å, so either may be a shelf and no true minimum.", "top_above_the_reactants_eV": {"covered": {"rev-vdW-DF2": 1.05, "r²SCAN+rVV10": 1.23, "optB88-vdW": 0.99, "RPBE": 0.97, "range": "0.26 eV, 25% of their mean size (0.24 eV without RPBE)"}}, "top_above_the_free_molecule_eV": {"covered": {"rev-vdW-DF2": -3.1, "r²SCAN+rVV10": -3.08, "optB88-vdW": -3.17, "RPBE": -1.62, "range": "1.55 eV, 57% of their mean size (0.09 eV without RPBE)", "signs": "agree"}, "clean": {"rev-vdW-DF2": -3.2, "r²SCAN+rVV10": -3.67, "optB88-vdW": -3.27, "RPBE": -1.4}}, "rise_of_the_top_from_the_clean_face_eV": {"rev-vdW-DF2": 0.1, "r²SCAN+rVV10": 0.6, "optB88-vdW": 0.1, "RPBE": -0.21, "range": "0.81 eV, 321% of their mean size (0.50 eV without RPBE)", "signs": "differ, but only by RPBE's"}, "rates": {"about": "By transition-state theory, at kT/h over the highest in free energy of the top and the two sides, with no tunnelling, diffusion or count of equivalent paths. Where two fragments meet, a constant is per site, and is to be multiplied by both coverages. The adsorbate's atoms vibrate harmonically on a rigid slab, with imaginary modes and those under 50 cm⁻¹ raised to that, which understates the entropy of what is loosely bound. They leave out the layer's own vibrations and the entropy of its arrangements. The products apart have no energy here, so no rise to them is counted.", "°C": [200, 300, 400], "forward": {"rev-vdW-DF2_zero_point_change_to_the_top_eV": -0.04, "rev-vdW-DF2_prefactor_over_the_top_at_300_°C_per_s": "3.9e+13", "log10_rate_constant_per_s": {"rev-vdW-DF2": [2.8, 4.7, 6.1], "r²SCAN+rVV10": [0.9, 3.1, 4.7], "optB88-vdW": [3.4, 5.2, 6.5], "RPBE": [3.7, 5.4, 6.7], "range": [2.8, 2.3, 2.0], "range_without_RPBE": [2.5, 2.1, 1.8]}}, "from_the_gas": {"about": "Of an ideal gas that is trapped at every collision, and then either leaves or takes this step, on 15 sites a nm².", "collisions_per_site_and_s_at_10_Pa": [4600.0, 4100.0, 3800.0], "log10_chance_per_collision": {"rev-vdW-DF2": [0.0, 0.0, 0.0], "r²SCAN+rVV10": [0.0, 0.0, 0.0], "optB88-vdW": [0.0, 0.0, 0.0], "RPBE": [0.0, 0.0, 0.0], "range": [0.0, 0.0, 0.0], "range_without_RPBE": [0.0, 0.0, 0.0]}}}, "in_rev-vdW-DF2": {"apart": {"RhCl(PF3)2*": "Rh to 4 B and 1 Rh; Cl to 1 B"}, "along_the_path": {"before": {"eV_against_the_top_on_the_structures_mesh": -0.5, "parting_Rh1–P4_Å": 2.25, "bonded": "Rh to 3 B and 1 Rh; Cl to 1 B"}, "top": {"eV_against_the_top_on_the_structures_mesh": 0.0, "parting_Rh1–P4_Å": 3.17, "bonded": "Rh to 3 B and 1 Rh; Cl to 1 B"}, "after": {"eV_against_the_top_on_the_structures_mesh": -0.2, "parting_Rh1–P4_Å": 4.29, "bonded": "Rh to 4 B and 1 Rh; Cl to 1 B"}}, "at_the_top": {"bonds_to_the_slab_Å": {"Rh1–B(l)": [2.03, 2.07, 2.11], "Rh1–Rh(s)": [2.8], "Cl2–B(l)": [1.83]}, "own_bonds_Å": {"Rh1–Cl2": 2.67, "F3–P4": 1.59, "P4–F5": 1.59, "P4–F6": 1.59, "Rh1–P8": 2.25, "F7–P8": 1.57, "P8–F9": 1.58, "P8–F10": 1.58}, "bader_charge_e": -0.68, "bader_charges_e": {"Rh1": -0.1, "Cl2": -0.63, "F3": -0.79, "P4": 2.38, "F5": -0.79, "F6": -0.79, "F7": -0.8, "P8": 2.42, "F9": -0.78, "F10": -0.79}, "work_function_eV": {"the_layer_alone": 5.3, "with_it": 5.42}, "wavenumbers_cm-1": "46i 19 37 41 46 46 61 64 68 89 112 142 144 170 178 214 231 317 325 338 342 345 446 474 783 803 804 815 827 836", "structure_Å": "Rh1 0.00 0.00 2.57; Cl2 -1.44 -1.93 3.72; F3 -2.47 2.81 4.70; P4 -2.20 1.26 4.47; F5 -1.85 0.88 5.97; F6 -3.71 0.76 4.47; F7 2.85 0.48 4.23; P8 1.28 0.50 4.35; F9 1.16 -0.28 5.72; F10 1.12 1.97 4.92; Rh(s) 0.19 0.21 -0.21; B(l) -1.32 0.87 1.19; B(l) 1.45 -0.63 1.31; B(l) 0.32 1.70 1.43; B(l) -1.42 -2.69 2.06"}}, "doubts": ["Some of these results are doubtful; see the notes after them."], "notes_on_the_results": {"doubts": ["RhCl(PF3)2* moves distant atoms of the slab or the layer by up to 0.97 Å, so its energy may include a change of the face itself.", "On PET-MAD 19 of 112 starts of RhCl(PF3)2* broke up, so it may split as it lands. Its state is only the lowest that stayed whole.", "The top moves distant atoms of the slab or the layer by up to 0.92 Å, so its energy may include a change of the face itself."]}, "run_times": ["a search for a fragment's layers with the learned potential PET-MAD (137 atoms): 9,647 s on 16 vCPUs (Intel Xeon).", "anneals by molecular dynamics, and relaxations with a learned potential, and not DFT (137 atoms): 132 s on one shared H100.", "relaxations with a learned potential, and not DFT (137 atoms): 2 s on one shared H100.", "rev-vdW-DF2 relaxation of a slab in our DFT code, 5 runs (137 atoms): 188 to 568 s each on 16 vCPUs (AMD EPYC, Intel Xeon).", "rev-vdW-DF2 single point on a slab in our DFT code, with a search for lower electronic states, 2 runs (137 atoms): 65 to 3,332 s each on 16 vCPUs (AMD EPYC, Intel Xeon).", "a search for a fragment's poses with the learned potential PET-MAD (147 atoms): 2,231 s on 16 vCPUs (AMD EPYC).", "a search for a step's saddles with the learned potential PET-MAD, 2 runs (147 atoms): 3,626 to 4,415 s each on 16 vCPUs (AMD EPYC).", "rev-vdW-DF2 search for a saddle and its ends in our DFT code, with the learned potential PET-MAD choosing the steps, 3 runs (147 atoms): 2,512 to 8,032 s each on 16 vCPUs (AMD EPYC, Intel Xeon).", "a run of our DFT code that needed more memory, 2 runs (137 to 147 atoms): 1,018 to 1,250 s each on 16 vCPUs (AMD EPYC, Intel Xeon).", "rev-vdW-DF2 single point on a slab in our DFT code, with a search for lower electronic states, 2 runs (137 to 147 atoms): 461 to 715 s each on 32 vCPUs (AMD EPYC, Intel Xeon).", "r²SCAN+rVV10 single point on a slab in our DFT code, with a search for lower electronic states, 2 runs (137 to 147 atoms): 564 to 1,055 s each on 16 vCPUs (Intel Xeon).", "optB88-vdW single point on a slab in our DFT code, with a search for lower electronic states, 2 runs (137 to 147 atoms): 388 to 504 s each on 16 vCPUs (Intel Xeon).", "RPBE single point on a slab in our DFT code, with a search for lower electronic states, 2 runs (137 to 147 atoms): 116 to 293 s each on 16 vCPUs (AMD EPYC, Intel Xeon).", "rev-vdW-DF2 relaxation of a held top in our DFT code, with the learned potential PET-MAD choosing the steps (147 atoms): 224 s on 16 vCPUs (AMD EPYC).", "rev-vdW-DF2 force constants of an adsorbate by finite differences in our DFT code, 2 runs (147 atoms): 1,160 to 4,452 s each on 16 vCPUs (AMD EPYC, Intel Xeon)."]}